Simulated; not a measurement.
{"formula": "Gd3NpO4Br4", "space_group": "Amm2", "property": "relaxed structure and formation energy", "method": {"name": "r²SCAN+rVV10", "program": "dft", "known_error": "On compounds of Pa to Cm in our tests, with or without rVV10, it missed over 50 measured formation enthalpies by 0.07 to 0.08 eV per atom and 147 volumes by 2.2% on average."}, "notes": ["A learned potential took the relaxation's first steps, and DFT finished it. No distortion of lower symmetry was looked for, except any that an order of spins or orbitals brings, so the crystal may be unstable against one.", "The values with spin–orbit coupling rest on a further run, with no atom moved and the spins started along c. All the others leave it out. With Pa to Cm we haven't tested the coupling's effect on the formation energy against measurement, and it can differ much between functionals and between programs.", "The hull is built from a list of measured and predicted phases of these elements, in the same method. Most of those were relaxed by a learned potential and then loosely by DFT, which in a few left the potential's cell as it was.", "In our tests the cohesive energies of Th to Cm missed by up to 1 eV per atom.", "A label such as Gd1 counts that element's sites, in the structure's order.", "Our list of phases has no other structure of this formula, so none was compared.", "A partly filled 5f shell has several states in r²SCAN, and a calculation can end in one that is up to 0.1 eV per atom above the lowest, with another gap and another ranking of the magnetic orders.", "The moments on neptunium are the spins alone, without the orbital moment, which opposes the spin and is usually as large or larger. The real moments on neptunium, and their order, may be quite different, or they may vanish.", "Neptunium has no stable isotope, so this crystal is radioactive.", "Its gap is called direct or indirect in the zone of the magnetic cell, which is twice as large as the crystal's primitive cell and folds its bands. r²SCAN puts the filled 5f levels of neptunium too high and the empty ones too low, so the real gap may be much wider than r²SCAN's, as it was by 1.5 to 2 eV in our tests of three dioxides.", "With spin–orbit coupling a gap in r²SCAN+rVV10 is usually too narrow, so it needn't be nearer the real one than the gap without.", "r²SCAN+rVV10 can choose the wrong magnetic order, or give one to a crystal that really has none."], "values": {"formation_energy_eV_per_atom": -3.143, "energy_above_hull_meV_per_atom": 0, "cohesive_energy_eV_per_atom": 6.07, "band_gap_eV": 1.52, "gap_is_direct": false, "least_direct_gap_eV": 1.57, "density_g_per_cm3": 7.46, "volume_Å3_per_atom": 20.27, "magnetic_order": "antiferromagnetic", "kind_of_order_is_decided_in_this_method": true, "net_moment_μB_per_formula_unit": 0.0, "formation_energy_with_spin_orbit_eV_per_atom": -3.123, "band_gap_with_spin_orbit_eV": 1.23, "dimensions_of_bonding": 2, "is_polar": true, "nearest_neighbours_Å": {"Gd–O": 2.26, "Np–O": 2.33, "Gd–Br": 3.16}, "neighbours": {"Gd1": "4 O (2 at 2.26 and 2 at 2.27 Å) and 4 Br at 3.16 Å [1 more Br at 3.90 Å]", "Gd2": "4 O at 2.27 Å, 6 Br (4 at 3.17 to 3.21 and 2 at 3.90 to 4.04 Å), 6 Gd at 3.59 to 3.93 Å and 2 Np at 3.68 Å", "Np": "4 O (2 at 2.33 and 2 at 2.35 Å), 6 Br (4 at 3.18, 1 at 3.90 and 1 at 3.99 Å), 4 Gd at 3.68 Å and 2 Np at 3.91 Å [2 more Gd at 3.92 Å]", "O1": "4 Gd at 2.27 Å", "O2": "2 Gd at 2.27 Å and 2 Np at 2.33 Å", "O3": "3 Gd (1 at 2.26 and 2 at 2.27 Å) and 1 Np at 2.35 Å", "Br1": "4 Gd at 3.21 Å and 1 Np at 3.90 Å", "Br2": "4 Gd at 3.17 Å", "Br3": "4 Gd (2 at 3.16, 1 at 3.90 and 1 at 4.04 Å) and 2 Np at 3.18 Å"}, "lowest_mixture_of_other_formulas": [{"formula": "GdOBr", "space_group": "P4/nmm", "share_of_atoms": 0.75, "formation_energy_eV_per_atom": -3.216, "structure_is_from": "the Materials Project"}, {"formula": "NpOBr", "space_group": "P4/nmm", "share_of_atoms": 0.25, "formation_energy_eV_per_atom": -2.926, "structure_is_by_analogy": true}], "energy_above_that_mixture_meV_per_atom": 0}, "structure": {"cell": {"a": 3.911, "b": 7.833, "c": 15.884}, "sites": [["Gd", "2a", 0, 0, 0], ["Gd", "4e", 0.5, 0.2508, 0.144], ["Np", "2a", 0, 0, 0.4908], ["O", "2b", 0.5, 0, 0.0729], ["O", "2b", 0.5, 0, 0.5708], ["O", "4d", 0, 0.2507, 0.5718], ["Br", "2a", 0, 0, 0.2455], ["Br", "2a", 0, 0, 0.7418], ["Br", "4e", 0.5, 0.2407, 0.8983]], "relaxed_in": "r²SCAN+rVV10", "before_relaxation": {"source": "a calculated one, made by putting other elements into a structure from the Materials Project or the Crystallography Open Database and relaxing it with the learned potential PET-OMat", "space_group": "Amm2", "cell": {"a": 3.908, "b": 7.843, "c": 17.696}, "sites": [["Gd", "2a", 0, 0, 0], ["Gd", "4e", 0.5, 0.2487, 0.1334], ["Np", "2a", 0, 0, 0.498], ["O", "2b", 0.5, 0, 0.0667], ["O", "2b", 0.5, 0, 0.5666], ["O", "4d", 0, 0.2491, 0.5667], ["Br", "2a", 0, 0, 0.2269], ["Br", "2a", 0, 0, 0.7255], ["Br", "4e", 0.5, 0.2469, 0.9053]]}}, "notes_on_the_results": {"notes": ["Through its 4 O and 4 Br, Gd1 shares faces with 6 Gd and 2 Np, and corners with 4 Gd and 4 Np. Through its 4 O and 6 Br, Gd2 shares faces with 6 Gd and 2 Np, edges with 2 Np, and corners with 8 Gd. Through its 4 O and 6 Br, Np shares faces with 6 Gd and 2 Np, edges with 4 Gd, and corners with 4 Gd.", "The strongest bonds, judged by their lengths, form layers, and the shortest contact between those is Br–Br at 3.68 Å.", "The formation energy is relative to ferromagnetic hcp Gd, α-Np, O₂ molecules and solid Br₂.", "In its magnetic order, a distortion shifts atoms by up to 0.04 Å, which is averaged out in the structure that is given. Before that averaging, Np has 4 O (1 at 2.30, 2 at 2.35 and 1 at 2.37 Å)."]}, "run_times": {"relaxation_and_ground_state": ["r²SCAN+rVV10 single point, 12 runs (12 atoms, spin-polarised): from 90 s (64 k-points, light settings) to 2.8 min (60 k-points, light settings) on 4 vCPUs (Intel Xeon), summing to 23 min.", "r²SCAN+rVV10 single point, 12 runs (spin-polarised): from 44 s (24 atoms, 32 k-points, light settings) to 8.6 min (24 atoms, 30 k-points, light settings) on 16 vCPUs, summing to 26 min.", "r²SCAN+rVV10 relaxation, 8 runs (spin-polarised): from 98 s (12 atoms, 168 k-points, 2 steps) to 6.8 min (24 atoms, 16 k-points, 12 steps) on 16 vCPUs, summing to 34 min.", "r²SCAN+rVV10 single point with band energies, 3 runs (24 atoms, spin-polarised): from 81 s (18 k-points, bands at 12 k-points) to 4.2 min (96 k-points, bands at 30 k-points) on 16 vCPUs (AMD EPYC), summing to 8.7 min.", "r²SCAN+rVV10+SOC single point with band energies, 2 runs (24 atoms, 18 k-points): 18 min (bands at 12 k-points) and 98 min (with a search for the band edges over many further k-points) on 16 vCPUs.", "Together these used 51 vCPU-hours."]}}